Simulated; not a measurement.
{"formula": "YMn3(BO3)4", "space_group": "R3", "property": "refractive index and optical absorption", "method": {"name": "r²SCAN+U by independent particles, moved to HSE06's gap, without excitons, local fields, phonons or spin–orbit coupling", "program": "dft", "known_error": "We have no test on magnets, and in our tests on 54 other crystals with direct gaps over 1.2 eV, it missed the refractive index measured below the gap by 3% on average."}, "notes": ["The onsets share the error of HSE06's gap. In our tests on 44 magnetic insulators of 3d metals, HSE06 missed the measured gap, mostly an edge of absorption, by 0.7 eV on average, and was usually too wide.", "Coordinates of k are in the reciprocal axes of the conventional cell.", "The remaining notes are on the crystal's structure and ground state.", "In our tests on oxides, the gap in r²SCAN with a U missed measured ones by 0.5 eV on average, and was about as often too wide as too narrow.", "r²SCAN+U can choose the wrong magnetic order, or give one to a crystal that really has none.", "With a U, an order of the d orbitals can distort a crystal far more than it really does."], "caution": "Some of these results are doubtful; see the notes after them.", "values": {"refractive_index_at_long_wavelengths": 2.0, "electronic_permittivity": 4.0, "refractive_index_at_589_nm": 2.11, "refractive_index_at_589_nm_by_polarisation": {"across c": 2.14, "along c": 2.07}, "birefringence_at_long_wavelengths": 0.082, "birefringence_at_589_nm": 0.066, "abbe_number": null, "onset_of_direct_absorption_at_1_per_μm_eV": 2.74, "onset_above_band_gap_eV": 0.25, "onset_of_direct_absorption_at_10_per_μm_eV": 2.94, "direct_absorption_at_589_nm_per_μm": 0, "efficiency_of_an_ideal_solar_cell_0.5_μm_thick_by_direct_absorption_percent": 7.3}, "structure": {"cell": {"a": 9.433, "c": 7.718}, "sites": [["Y", "3a", 0, 0, 0], ["Mn", "9b", 0.0015, 0.552, 0.0212], ["B", "3a", 0, 0, 0.521], ["B", "9b", 0.1184, 0.337, 0.8593], ["O", "9b", 0.0177, 0.1956, 0.1882], ["O", "9b", 0.0223, 0.602, 0.5684], ["O", "9b", 0.1402, 0.4508, 0.4869], ["O", "9b", 0.1465, 0.1452, 0.5224]], "relaxed_in": "r²SCAN+U (U = 1.7 eV on Mn)", "starting_structure": "a guess, made by putting other elements into a known structure and scaling its cell"}, "ground_state": {"method": "r²SCAN+U", "program": "dft", "energy_above_hull_meV_per_atom": 28, "magnetic_order": "ferromagnetic"}, "notes_on_the_results": {"notes": ["Every transition is moved up by 1.52 eV, which makes the least direct gap 2.73 eV, as in HSE06. The band gap in HSE06 is 2.49 eV, and without phonons nothing is absorbed between the two.", "The transition across r²SCAN+U's least direct gap, at the zone-boundary point k = (0.5, 0, 0.5), is forbidden or nearly so: its Kane energy 2|p|²/m is under 0.01 eV. No transition at that point up to 3.0 eV higher has a mean Kane energy of 1 eV.", "Up to 10 eV, the mean ε₂, smoothed, has peaks of 2.7 at 3.1 eV, 2.0 at 4.9 eV, 2.6 at 8.0 eV and 3.0 at 9.0 eV.", "The mean index rises by 0.1603 from 656 to 486 nm, for an Abbe number of 7.0, which doesn't count, since the crystal absorbs at or near those wavelengths.", "Sunlight (AM1.5G) offers 6.4 mA/cm² above the band gap of 2.49 eV, of which a film 500 nm thick on a mirror, with no reflection at its front, absorbs 3.6 by direct transitions. With only the radiative loss of a perfect absorber with that gap, a film's efficiency would be 7.3%. That is as uncertain as the absorption near the edge.", "The shift exceeds the gap that it corrects, so the strength of the absorption near the edge is uncertain. Where that absorption is strong, the index is uncertain too, even at long wavelengths. In a magnet one shift for all transitions is crude, and those within an ion's own shell, which colour many such crystals, are missing.", "The remaining notes are on the crystal's structure and ground state.", "The crystal's relaxation began in space group R32 with 20 atoms in the primitive cell, and didn't keep that symmetry."]}, "run_times": {"this_property": ["HSE06 single point with band energies (20 atoms, 54 k-points, bands at 2 k-points, spin-polarised): 72 s on 16 vCPUs (AMD EPYC).", "r²SCAN+U single point with independent-particle optics, 2 runs (20 atoms, 256 k-points, spin-polarised): 69 s (1 k-point for the optics, 45 empty bands) and 13 min (69 empty bands) on 16 vCPUs (AMD EPYC).", "Together these used 4.1 vCPU-hours."]}}